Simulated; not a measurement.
{"fragment": "SiH2I2", "formula": "SiH2I2", "covered_by": "I*, 8 in the cell, or 5.9 a nm²", "face": "Mo₃Si(110)", "about": "Part of a network of reactions for the thermal atomic layer deposition of Mo3Si on itself. The slab was cut from the crystal at rev-vdW-DF2's lattice (a = 4.891 Å), and is 6.7 Å thick, with its lowest 44% of atoms held and Si outermost. In rev-vdW-DF2 it had the lowest surface energy of 15 endings of 5 low-index faces that aren't polar, each in its smallest cell, at chemical potentials midway between those of the film's equilibria with its two neighbouring solids. In rev-vdW-DF2's tests of this slab with Cl, CO and an adatom, a finer k-mesh than the energies' moved an energy of adsorption by up to 0.008 eV (0.5%), a wider cell (where the site was the same) by 0.005 eV (0.3%), and more held layers by 0.05 eV (3.1%), where the percentages are of those energies' mean size.", "method": "Plane-wave PAW DFT in our DFT code. rev-vdW-DF2 made the structures and vibrations, from starts that learned potentials proposed, and r²SCAN+rVV10, optB88-vdW and RPBE are single points on those structures. optB88-vdW is close kin to rev-vdW-DF2, so their agreement shows little. RPBE has no dispersion, so it binds large fragments too weakly, to the slab and to each other. A star marks what is adsorbed. Energies are electronic, with no zero-point energy unless they say so. PET-MAD ran with D3 dispersion. The slab is Mo48Si24, with its lowest 32 atoms held, in a cell of 1.35 nm² by 27.5 Å, with a dipole correction. Its k-mesh is 2×2 shifted for structures and 3×3 shifted for energies, which are extrapolated from a Gaussian smearing of 0.2 eV. Each energy had a search for lower electronic states. rev-vdW-DF2's also tested for a magnet, and the other methods have spin only where it found one. In a bond or a structure the slab's atoms are marked (s) and the layer's (l), and z is from the slab's highest atom under the layer alone. Atoms count as bonded within 1.22 times the sum of their covalent radii plus 0.1 Å, and hollows of different stacking aren't told apart. Wavenumbers are with the slab held still, so by the reduced mass the stretch of a bond to one of its atoms is too low, by up to about half where that atom is much the lighter. The layer is held still too, so the stretch of a heavy atom's bond to one of its light atoms can be several times too low. The layer's copies are spectators, and whatever the equation names is added to them. Every structure has that same count, which stay whole on the slab but are arranged anew, and its energy is taken against the layer alone, as its own search arranged it, which needn't be the lowest way. What is added can squeeze the spectators into the rest of a small cell, which can cost more than on a wide face at this coverage. Only a metal atom that is added, bare or in a complex, may bond to spectators, and not if one of its ligands is their like. Any other bond to one counts as another species, and so as another step. Whether such a layer would form, or last at a process's temperature, isn't tested here.", "the_layer_alone_in_rev-vdW-DF2": {"copies_by_their_bonds": {"I to 1 Mo and 1 Si": 8}}, "known_errors": ["Against 9 binding energies of H, O and small molecules on Ru, Rh and Ir, derived from measurements, the mean absolute error was 0.33 eV (29% of the mean size) in rev-vdW-DF2, 0.49 (43%) in r²SCAN+rVV10, 0.33 (29%) in optB88-vdW and 0.29 (25%) in RPBE. In rev-vdW-DF2, all of them were too strong. RPBE's error is mostly that of NH₃ and two alkanes, which it binds too weakly or not at all. In rev-vdW-DF2, 7 differences between them of over 0.2 eV (0.61 on average) were 25% off, and 100% had the right sign. So rev-vdW-DF2 missed our pass mark (0.2 eV and 25%, with differences under 50% off and 85% right in sign). Trends between faces are barely tested. No measured case had a halogen, a precursor or a large ligand, or was on Mo or a compound.", "That check is of clean faces. Among spectators only two values were checked, water's binding among O on Ru and CO's barrier to burning among O on Rh (with 0.44 of a layer, against the measured 0.5), and the mean absolute error was 0.18 eV (20% of the mean size) in rev-vdW-DF2, 0.33 (37%) in r²SCAN+rVV10, 0.18 (21%) in optB88-vdW and 0.27 (30%) in RPBE. These are too few for a pass.", "A lower arrangement may exist. A fragment that is no step's reactant has seldom had such a start.", "Of 161 random states and tops on covered faces, a search twice as long from another seed found one lower by over 0.1 eV for 29 (18%), by 1.12 eV at most, and only a higher one for 25. It found one for 1 of the 2 that had none.", "In 14 random cases with no spin in the narrower cells, VASP's r²SCAN+rVV10 gave the saddles' heights over their two ends within 0.008 eV of this program's on average (1.0% of their mean size), and 0.04 eV at worst."], "search": "The learned potential PET-MAD relaxed 56 starts, and then 32 changes to the lowest. The starts brought the free molecule down onto the layer or into a hole in it, or took its poses from the clean face, so a lower form may lie behind a barrier. Some were set aside, as two spectators came within bonding distance (9 starts); it broke up (1 start). Another learned potential relaxed the lowest again. DFT relaxed 5 of the proposed structures.", "reaction": "SiH2I2(g) → SiH2I2*", "its_energy_eV": {"covered": {"rev-vdW-DF2": -0.39, "r²SCAN+rVV10": -0.43, "optB88-vdW": -0.52, "RPBE": 0.21, "range": "0.73 eV, 188% of their mean size (0.13 eV without RPBE)", "signs": "differ, but only by RPBE's"}, "clean": {"rev-vdW-DF2": -1.87, "r²SCAN+rVV10": -1.96, "optB88-vdW": -1.75, "RPBE": -0.91}}, "rise_from_the_clean_face_eV": {"rev-vdW-DF2": 1.48, "r²SCAN+rVV10": 1.53, "optB88-vdW": 1.22, "RPBE": 1.12, "range": "0.41 eV, 31% of their mean size (0.31 eV without RPBE)", "signs": "agree"}, "in_rev-vdW-DF2": {"bonded": "it lies clear of the slab", "bonded_on_the_clean_face": "Si to 2 Mo and 2 Si; H to 1 Mo (×2)", "bonds_to_the_slab_Å": "none, and the nearest contact is 4.41 Å", "own_bonds_Å": {"I1–Si2": 2.46, "Si2–H3": 1.49, "Si2–H4": 1.49, "Si2–I5": 2.46}, "bader_charge_e": 0.01, "bader_charges_e": {"I1": -0.51, "Si2": 2.27, "H3": -0.62, "H4": -0.62, "I5": -0.51}, "work_function_eV": {"the_layer_alone": 4.83, "with_it": 4.79}, "wavenumbers_cm-1": "12 14 17 24 28 55 81 309 373 476 639 757 891 2164 2192", "to_the_nearest_spectators_Å": ["I5–I(l) 4.07", "I1–I(l) 4.35", "H3–I(l) 4.36"], "structure_Å": "I1 0.00 0.00 5.58; Si2 0.92 -2.28 5.55; H3 0.46 -2.94 4.30; H4 0.46 -2.98 6.77; I5 3.38 -2.28 5.55; I(l) 2.26 -0.39 2.12; I(l) -1.81 -1.93 2.14; I(l) -1.72 -6.05 2.15"}, "notes": ["SiH2I2* is bound differently on the clean face (Si to 2 Mo and 2 Si; H to 1 Mo (×2)), so the two faces' values are of unlike states."], "doubts": ["Some of these results are doubtful; see the notes after them."], "notes_on_the_results": {"doubts": ["In rev-vdW-DF2 2 of 5 starts of SiH2I2* on the clean face didn't stay as they were. The lowest of those became SiHI2* + H*, 0.04 eV below the given state, which may be short-lived.", "On PET-MAD 36 of 112 starts of SiH2I2* on the clean face broke up, so it may split as it lands. Its state is only the lowest that stayed whole."]}, "run_times": ["a search for a fragment's layers with the learned potential PET-MAD (84 atoms): 1,198 s on 16 vCPUs (AMD EPYC).", "anneals by molecular dynamics, and relaxations with a learned potential, and not DFT (80 atoms): 90 s on one shared H100.", "relaxations with a learned potential, and not DFT, 2 runs (80 to 85 atoms): 1 to 3 s each on one shared H100.", "rev-vdW-DF2 relaxation of a slab in our DFT code, 8 runs (80 to 85 atoms): 91 to 143 s each on 16 vCPUs (AMD EPYC).", "rev-vdW-DF2 single point on a slab in our DFT code, with a search for lower electronic states, 6 runs (80 to 85 atoms): 39 to 634 s each on 16 vCPUs (AMD EPYC, Intel Xeon).", "a search for a fragment's poses with the learned potential PET-MAD (77 atoms): 943 s on 16 vCPUs (AMD EPYC).", "a search for a fragment's poses among spectators with the learned potential PET-MAD (85 atoms): 570 s on 16 vCPUs (Intel Xeon).", "r²SCAN+rVV10 single point on a slab in our DFT code, with a search for lower electronic states, 4 runs (80 to 85 atoms): 170 to 303 s each on 16 vCPUs (AMD EPYC, Intel Xeon).", "optB88-vdW single point on a slab in our DFT code, with a search for lower electronic states, 4 runs (80 to 85 atoms): 53 to 188 s each on 16 vCPUs (AMD EPYC, Intel Xeon).", "RPBE single point on a slab in our DFT code, with a search for lower electronic states, 4 runs (80 to 85 atoms): 48 to 103 s each on 16 vCPUs (AMD EPYC, Intel Xeon).", "rev-vdW-DF2 force constants of an adsorbate by finite differences in our DFT code (85 atoms): 638 s on 16 vCPUs (AMD EPYC).", "rev-vdW-DF2 relaxation with a molecule's height held in our DFT code, with the learned potential PET-MAD choosing the steps (85 atoms): 444 s on 16 vCPUs (Intel Xeon)."]}